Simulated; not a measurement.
{"formula": "MgNi2O4", "space_group": "I4_1/a", "property": "magnetic ordering temperature, exchange couplings and magnons", "method": {"name": "r²SCAN+U (U = 2.4 eV on Ni) fit to collinear orders' energies, with a classical Monte Carlo", "program": "The DFT code and UppASD 6.0.2", "known_error": "On oxides and fluorides with a U it was mostly too low, and came within a quarter of the measured ordering temperature for 7 of 9 in our first test but only 1 of 11 in a second, where it gave 0.1 to 2 times the measured one, and it was far too high for a ferromagnetic iodide."}, "notes": ["The couplings are from the energies of collinear orders, with the relaxed crystal held. 21 runs were made, in cells of up to 28 atoms. The k-meshes have 64 to 125 points.", "The magnons are from linear spin-wave theory without anisotropy.", "The Curie–Weiss temperature is much rougher than an ordering temperature, and can have the wrong sign where couplings compete.", "A coupling's neighbours are the number of such pairs that an atom of its first site has, on average.", "With the same couplings, quantum spins S would have mean-field and Curie–Weiss temperatures (S + 1)/S times as large as these classical ones.", "With a U the couplings and magnons may still be too strong. Classical spins order too low, which can hide that in the temperature.", "The remaining notes are on the crystal's structure and ground state.", "In our tests on oxides, the gap in r²SCAN with a U missed measured ones by 0.5 eV on average, and was about as often too wide as too narrow.", "r²SCAN+U can choose the wrong magnetic order, or give one to a crystal that really has none.", "With a U, an order of the d orbitals can distort a crystal far more than it really does."], "structure": {"origin_choice": 2, "cell": {"a": 5.871, "c": 8.059}, "sites": [["Mg", "4a", 0, 0.25, 0.125], ["Ni", "8d", 0, 0, 0.5], ["O", "16f", 0.0266, 0.0212, 0.7339]], "relaxed_in": "r²SCAN+U (U = 2.4 eV on Ni)", "starting_structure": "a calculated one from the Materials Project"}, "values": {"curie_temperature_K": 45, "mean_field_temperature_K": 53, "curie_weiss_temperature_K": 53, "model_keeps_the_order": true, "magnon_bandwidth_meV": 42, "spin_wave_stiffness_meV_Å2": 98, "exchange_stiffness_pJ_per_m": 1.1, "mean_spins_with_what_they_induce_μB": {"Ni": 1.0}, "chief_couplings": [{"pair": "Ni–Ni", "distance_Å": 2.89, "neighbours": 4, "J_meV": 1.37}, {"pair": "Ni–Ni", "distance_Å": 2.94, "neighbours": 2, "J_meV": 0.61}, {"pair": "Ni–Ni", "distance_Å": 4.99, "neighbours": 4, "J_meV": 0.04}, {"pair": "Ni–Ni", "distance_Å": 5.06, "neighbours": 4, "J_meV": 0.15}, {"pair": "Ni–Ni", "distance_Å": 5.06, "neighbours": 4, "J_meV": 0.03}, {"pair": "Ni–Ni", "distance_Å": 5.79, "neighbours": 2, "J_meV": 1.17}, {"pair": "Ni–Ni", "distance_Å": 5.79, "neighbours": 2, "J_meV": 0.3}, {"pair": "Ni–Ni", "distance_Å": 5.79, "neighbours": 2, "J_meV": -0.19}, {"pair": "Ni–Ni", "distance_Å": 5.87, "neighbours": 2, "J_meV": 1.09}, {"pair": "Ni–Ni", "distance_Å": 5.87, "neighbours": 2, "J_meV": 0.37}, {"pair": "Ni–Ni", "distance_Å": 6.39, "neighbours": 4, "J_meV": 0.18}]}, "ground_state": {"method": "r²SCAN+U", "program": "dft", "energy_above_hull_meV_per_atom": 33, "magnetic_order": "ferromagnetic"}, "notes_on_the_results": {"notes": ["They are fitted to E = −Σ J e·e over pairs of unit vectors, so a positive J favours parallel spins. There are 13 couplings, out to 6.6 Å, which take in those of longer bonds. Of the couplings, 2 are too small to tell from none, and taken as none. The fit misses the energies by 0.03 meV per spin, where those energies span 9.7 meV per spin.", "All of one atom's couplings add up to: Ni +13.8 meV.", "In the model this order is stable against every small turn, so no spiral, canting or other order lies lower.", "The remaining notes are on the crystal's structure and ground state.", "The crystal's relaxation began in space group C2/m with 14 atoms in the primitive cell, and ended within 0.03 Å of the higher symmetry of space group I4_1/a.", "Another structure of this formula, one from our own calculations in space group Imma, lies 30 meV per atom below the crystal."]}, "run_times": {"this_property": ["r²SCAN+U single point, 21 runs (spin-polarised): from 15 s (14 atoms, 5×5×5 k-mesh) to 51 s (28 atoms, 64 k-points) on 16 vCPUs (AMD EPYC), summing to 10 min.", "UppASD, classical Heisenberg Monte Carlo temperature scan with the model's ground state and spin waves (4 spins and 64 couplings per cell, supercells of some thousands of spins): 23 s on 16 vCPUs (AMD EPYC).", "Together these used 2.8 vCPU-hours."]}}